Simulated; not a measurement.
{"formula": "NiCl2", "space_group": "R-3m", "property": "relaxed structure and ground state", "method": {"name": "revPBE", "program": "dft", "in_general": "The crystal is relaxed with density functional theory in a plane-wave PAW code, using revPBE, a GGA functional, with spin. DFT starts from a learned potential's guess (PET-MAD or PET-OMat) where that lies near the starting structure, and from the starting structure too where the guess goes far. A few collinear magnetic orders are tried wherever a moment survives, and the relaxation keeps the starting symmetry unless such an order lowers it. All this is at 0 K, for perfectly ordered crystals, without zero-point energy, spin–orbit coupling, a Hubbard U or long-range dispersion forces."}, "caution": "Some of these results are doubtful; see the notes after them.", "values": {"volume_Å3_per_atom": 28.6, "density_g_per_cm3": 2.51, "formation_energy_eV_per_atom": -0.606, "band_gap_eV": 1.31, "least_direct_gap_eV": 1.52, "magnetic_order": "ferromagnetic", "net_spin_moment_μB_per_formula_unit": 2.0, "largest_atomic_spin_moment_μB": 1.5}, "structure": {"cell": {"a": 3.54, "c": 23.718}, "sites": [["Ni", "3a", 0, 0, 0], ["Cl", "6c", 0, 0, 0.2779]], "relaxed_in": "revPBE", "starting_structure": "a measured one from the Crystallography Open Database", "before_relaxation": {"space_group": "R-3m", "cell": {"a": 3.483, "c": 17.4}, "sites": [["Ni", "3a", 0, 0, 0], ["Cl", "6c", 0, 0, 0.2551]]}}, "measured": ["Measured at an unlisted temperature: a = 3.483 Å and c = 17.400 Å (Ferrari et al., Acta Crystallographica 16, 846, 1963; COD 2310380). The relaxed volume is 40.8% larger. In the measured cell, the relaxed fractional coordinates put every atom within 0.40 Å of its measured place."], "notes_on_the_results": {"notes": ["Relaxed NiCl₂: space group R-3m, 3 atoms in the primitive cell, 28.60 Å³ per atom, 2.51 g/cm³", "Neighbours: Ni has 6 Cl at 2.43 Å [NiCl₆ octahedron, angles 87 to 93°]. Cl has 3 Ni at 2.43 Å. The shortest Ni–Ni distance is 3.54 Å.", "The strongest bonds, judged by their lengths, form layers, and the shortest contact between those is Cl–Cl at 5.66 Å.", "DFT ends in this structure from a learned potential's guess, which lay near the starting structure.", "Formation energy: −0.606 eV per atom, from ferromagnetic fcc Ni (space group Fm-3m) and Cl₂ molecules.", "Magnetism: undecided, since the lowest states are too close to rank with confidence. One has opposed spins and no net moment, and the results here are for another, which is ferromagnetic, with a net moment of 2.00 μB per formula unit (μ₀M = 0.272 T). The moments within atomic spheres, whose radii are about 0.4 of each atom's shortest bond and so grow with it, are Ni 1.50, Cl 0.20 μB.", "This is the lowest state found from 12 collinear starts. On the structure relaxed from parallel spins, rougher runs with fewer k-points give the states these energies in meV per Ni, by the share of Ni–Ni pairs that are opposed: none at 3.54 Å, none at 6.13 Å and all at 8.17 Å, 0.0; none at 3.54 Å, none at 6.13 Å and half at 8.17 Å, 0.0; parallel, 0; 1/3 at 3.54 Å, 2/3 at 6.13 Å and 1/6 at 8.17 Å, +6.3. With the full k-points, and relaxed only where that promised a gain, the best other state lies within 0.1 meV per Ni of it. The list leaves out further states, from +18.9 up.", "Band gap (revPBE): 1.31 eV, from the top of the valence bands at the zone-boundary point k = (0, 0, 1.5) in the majority spin to the bottom of the conduction bands at a point near k = (0.23, 0, 0.83) in the other. The least direct gap within one spin is 1.52 eV, at a point near k = (0.23, 0, 1.36). Here k is in the reciprocal axes of the conventional cell."], "on_the_method": {"caveats": ["Its layers, chains or molecules are all but unbound in this functional, so its volume probably depends on where the relaxation stopped."]}}, "run_times": {"this_calculation": ["revPBE single point, 19 runs: from 1 s (3 atoms, 100 k-points, light settings) to 10 s (12 atoms, 36 k-points, spin-polarised, light settings) on 4 vCPUs, summing to 72 s.", "revPBE relaxation, 4 runs (spin-polarised): from 5 s (3 atoms, 121 k-points, 2 steps) to 39 s (3 atoms, 196 k-points, 22 steps) on 4 vCPUs (AMD EPYC), summing to 67 s.", "revPBE single point with band energies, 2 runs (3 atoms, 512 k-points, spin-polarised): 4 s (bands at 34 k-points) and 6 s (bands at 96 k-points) on 4 vCPUs (AMD EPYC).", "Together these used 9.9 vCPU-minutes."]}}